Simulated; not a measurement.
{"step": "HCOOH* → COOH* + H*", "covered_by": "(EtCp)*, 3 in the cell, or 1.6 a nm²", "abbreviations": {"EtCp": "ethylcyclopentadienyl, C7H9"}, "face": "Ir(211)", "about": "Part of a network of reactions for the thermal atomic layer deposition of Ir on itself. The slab was cut from the crystal at rev-vdW-DF2's lattice (a = 3.859 Å), and is 8.5 Å thick, with its lowest 50% of atoms held. It has (111) terraces three atoms wide, between (100) steps. In rev-vdW-DF2's tests of this slab with Cl, CO and an adatom, a finer k-mesh than the energies' moved an energy of adsorption by up to 0.008 eV (0.4%), a wider cell (where the site was the same) by 0.009 eV (0.5%), and more held layers by 0.02 eV (1.2%), where the percentages are of those energies' mean size.", "method": "Plane-wave PAW DFT in our DFT code. rev-vdW-DF2 made the structures and vibrations, from starts that learned potentials proposed, and r²SCAN+rVV10, optB88-vdW and RPBE are single points on those structures. optB88-vdW is close kin to rev-vdW-DF2, so their agreement shows little. RPBE has no dispersion, so it binds large fragments too weakly, to the slab and to each other. A star marks what is adsorbed. Energies are electronic, with no zero-point energy unless they say so. PET-MAD ran with D3 dispersion. The slab is Ir120, with its lowest 60 atoms held, in a cell of 1.82 nm² by 27.5 Å, with a dipole correction. Its k-mesh is 2×2 shifted for structures and 2×2 shifted for energies, which are extrapolated from a Gaussian smearing of 0.2 eV. Each energy had a search for lower electronic states. rev-vdW-DF2's also tested for a magnet, and the other methods have spin only where it found one. In a bond or a structure the slab's atoms are marked (s) and the layer's (l), and z is from the slab's highest atom under the layer alone. Atoms count as bonded within 1.22 times the sum of their covalent radii plus 0.1 Å, and hollows of different stacking aren't told apart. Wavenumbers are with the slab held still, so by the reduced mass the stretch of a bond to one of its atoms is too low, by up to about half where that atom is much the lighter. The layer is held still too, so the stretch of a heavy atom's bond to one of its light atoms can be several times too low. The layer's copies are spectators, and whatever the equation names is added to them. Every structure has that same count, which stay whole on the slab but are arranged anew, and its energy is taken against the layer alone, as its own search arranged it, which needn't be the lowest way. What is added can squeeze the spectators into the rest of a small cell, which can cost more than on a wide face at this coverage. Only a metal atom that is added, bare or in a complex, may bond to spectators, and not if one of its ligands is their like. Any other bond to one counts as another species, and so as another step. Whether such a layer would form, or last at a process's temperature, isn't tested here. Each reactant and product is at its lowest found, in a cell of its own with the whole layer.", "the_layer_alone_in_rev-vdW-DF2": {"copies_by_their_bonds": {"C to 1 Ir (×5)": 2, "C to 1 Ir (×4)": 1}}, "search": "The learned potential PET-MAD began 18 scans and 40 guesses with the bonds half made, tried tops in 64 further arrangements of the spectators, and refined the lowest. DFT tried 3 of its lowest paths, and a lower one may exist. Moves between sites, of the spectators too, are taken to be faster than the step.", "known_errors": ["Against 15 barriers of small molecules on Ru, Rh, Ir and NiAl, derived from measurements (three are those of functionals that match molecular beams, one of them RPBE), the mean absolute error was 0.41 eV (46% of the mean size) in rev-vdW-DF2, 0.50 (55%) in r²SCAN+rVV10, 0.35 (39%) in optB88-vdW and 0.16 (18%) in RPBE. On average rev-vdW-DF2 put the 7 from the gas 0.56 eV (77%) too low, the 5 splittings on the surface 0.29 eV (31%) too low and the 3 recombinations 0.28 eV (22%) too high. In rev-vdW-DF2, 29 differences between them of over 0.2 eV (0.87 on average) were 58% off, and 86% had the right sign. So rev-vdW-DF2 missed our pass mark (0.2 eV and 25%, with differences under 50% off and 85% right in sign). RPBE met it. Trends between faces are barely tested. No measured case had a halogen, a precursor or a large ligand, or was on Mo or a silicide.", "That check is of clean faces. Among spectators only two values were checked, water's binding among O on Ru and CO's barrier to burning among O on Rh (with 0.44 of a layer, against the measured 0.5), and the mean absolute error was 0.18 eV (20% of the mean size) in rev-vdW-DF2, 0.33 (37%) in r²SCAN+rVV10, 0.18 (21%) in optB88-vdW and 0.27 (30%) in RPBE. These are too few for a pass.", "A lower arrangement may exist. A fragment that is no step's reactant has seldom had such a start.", "Of 161 random states and tops on covered faces, a search twice as long from another seed found one lower by over 0.1 eV for 29 (18%), by 1.12 eV at most, and only a higher one for 25. It found one for 1 of the 2 that had none.", "In 14 random cases with no spin in the narrower cells, VASP's r²SCAN+rVV10 gave the saddles' heights over their two ends within 0.008 eV of this program's on average (1.0% of their mean size), and 0.04 eV at worst."], "outcome": "The top is a saddle that was converged on DFT's forces, with a negative curvature along its mode. DFT relaxations from its two sides gave the structures before and after it. Those could stop at 0.05 eV/Å, so either may be a shelf and no true minimum.", "top_above_the_reactants_eV": {"covered": {"rev-vdW-DF2": 0.33, "r²SCAN+rVV10": 0.33, "optB88-vdW": 0.37, "RPBE": 0.31, "range": "0.06 eV, 18% of their mean size (0.04 eV without RPBE)"}, "clean": {"rev-vdW-DF2": 0.1, "r²SCAN+rVV10": 0.06, "optB88-vdW": 0.16, "RPBE": 0.21}}, "top_above_the_free_molecule_eV": {"covered": {"rev-vdW-DF2": -0.75, "r²SCAN+rVV10": -0.98, "optB88-vdW": -0.75, "RPBE": 0.0, "range": "0.98 eV, 158% of their mean size (0.23 eV without RPBE)", "signs": "too near zero to tell"}, "clean": {"rev-vdW-DF2": -1.01, "r²SCAN+rVV10": -1.28, "optB88-vdW": -0.97, "RPBE": -0.27}}, "top_above_the_products_eV": {"covered": {"rev-vdW-DF2": 1.37, "r²SCAN+rVV10": 1.52, "optB88-vdW": 1.34, "RPBE": 1.36, "range": "0.18 eV, 13% of their mean size (0.18 eV without RPBE)"}, "clean": {"rev-vdW-DF2": 1.12, "r²SCAN+rVV10": 1.23, "optB88-vdW": 1.1, "RPBE": 1.19}}, "reaction_energy_eV": {"covered": {"rev-vdW-DF2": -1.03, "r²SCAN+rVV10": -1.19, "optB88-vdW": -0.97, "RPBE": -1.05, "range": "0.22 eV, 21% of their mean size (0.22 eV without RPBE)", "signs": "agree"}, "clean": {"rev-vdW-DF2": -1.01, "r²SCAN+rVV10": -1.17, "optB88-vdW": -0.94, "RPBE": -0.99}}, "rise_of_the_top_from_the_clean_face_eV": {"rev-vdW-DF2": 0.26, "r²SCAN+rVV10": 0.3, "optB88-vdW": 0.22, "RPBE": 0.27, "range": "0.08 eV, 30% of their mean size (0.08 eV without RPBE)", "signs": "agree"}, "rates": {"about": "By transition-state theory, at kT/h over the highest in free energy of the top and the two sides, with no tunnelling, diffusion or count of equivalent paths. Where two fragments meet, a constant is per site, and is to be multiplied by both coverages. The adsorbate's atoms vibrate harmonically on a rigid slab, with imaginary modes and those under 50 cm⁻¹ raised to that, which understates the entropy of what is loosely bound. They leave out the layer's own vibrations and the entropy of its arrangements.", "°C": [200, 300, 400], "forward": {"rev-vdW-DF2_zero_point_change_to_the_top_eV": -0.08, "rev-vdW-DF2_prefactor_over_the_top_at_300_°C_per_s": "2.3e+12", "log10_rate_constant_per_s": {"rev-vdW-DF2": [9.6, 10.1, 10.5], "r²SCAN+rVV10": [9.6, 10.2, 10.5], "optB88-vdW": [9.2, 9.8, 10.2], "RPBE": [9.8, 10.3, 10.7], "range": [0.6, 0.5, 0.5], "range_without_RPBE": [0.4, 0.4, 0.3]}}, "backward": {"rev-vdW-DF2_zero_point_change_to_the_top_eV": 0.03, "rev-vdW-DF2_prefactor_over_the_top_at_300_°C_per_s": "7.4e+12", "log10_rate_constant_per_s": {"rev-vdW-DF2": [-2.0, 0.6, 2.5], "r²SCAN+rVV10": [-3.6, -0.7, 1.3], "optB88-vdW": [-1.7, 0.9, 2.7], "RPBE": [-2.0, 0.7, 2.5], "range": [1.9, 1.6, 1.4], "range_without_RPBE": [1.9, 1.6, 1.4]}}, "from_the_gas": {"about": "Of an ideal gas that is trapped at every collision, and then either leaves or takes this step, on 15 sites a nm². It assumes a free way to where the path begins, which may be a ready hole in the layer, so the real chance may be orders of magnitude lower.", "collisions_per_site_and_s_at_10_Pa": [12000.0, 11000.0, 10000.0], "log10_chance_per_collision_if_the_way_in_is_free": {"rev-vdW-DF2": [0.0, 0.0, 0.0], "r²SCAN+rVV10": [0.0, 0.0, 0.0], "optB88-vdW": [0.0, 0.0, 0.0], "RPBE": [-3.9, -3.9, -3.8], "range": [3.9, 3.9, 3.8], "range_without_RPBE": [0.0, 0.0, 0.0]}}}, "in_rev-vdW-DF2": {"apart": {"HCOOH*": "O to 1 Ir", "H*": "H to 2 Ir", "COOH*": "O to 1 Ir; C to 1 Ir"}, "along_the_path": {"before": {"eV_against_the_top_on_the_structures_mesh": -0.24, "parting_C2–H3_Å": 1.11, "bonded": "O to 1 Ir; C to 1 Ir"}, "top": {"eV_against_the_top_on_the_structures_mesh": 0.0, "parting_C2–H3_Å": 1.19, "bonded": "O to 1 Ir; C to 1 Ir"}, "after": {"eV_against_the_top_on_the_structures_mesh": -1.25, "parting_C2–H3_Å": 2.48, "bonded": "O to 1 Ir; C to 1 Ir; H to 2 Ir"}}, "at_the_top": {"bonds_to_the_slab_Å": {"O1–Ir(s)": [2.08], "C2–Ir(s)": [2.06]}, "own_bonds_Å": {"O1–C2": 1.32, "C2–H3": 1.19, "C2–O4": 1.38, "O4–H5": 0.98}, "bader_charge_e": -0.39, "bader_charges_e": {"O1": -1.04, "C2": 1.08, "H3": 0.06, "O4": -1.05, "H5": 0.56}, "work_function_eV": {"the_layer_alone": 4.12, "with_it": 4.06}, "wavenumbers_cm-1": "423i 53 137 177 252 356 368 616 810 1039 1068 1185 1296 2153 3599", "to_the_nearest_spectators_Å": ["O1–H(l) 2.50", "H3–H(l) 2.93", "O1–H(l) 3.01"], "structure_Å": "O1 0.00 0.00 1.93; C2 -0.22 1.30 1.88; H3 0.69 1.97 1.51; O4 -0.75 1.85 3.02; H5 -1.08 1.11 3.57; Ir(s) -0.08 -0.59 -0.06; Ir(s) -0.66 2.08 0.02; H(l) -2.31 -0.62 2.67; H(l) 2.66 4.11 1.88; H(l) -1.00 -2.82 2.20"}}, "notes": ["Some of the clean face's values are from a cell of another width.", "On the clean face, the saddle's mode hardly changes the reacting C–H distance, so it's mainly another motion, such as a turn, a slide or an approach to the slab."], "doubts": ["The barrier to getting through the layer from the gas has no estimate here, and may be what limits this step."], "run_times": ["a search for a fragment's layers with the learned potential PET-MAD (280 atoms): 9,107 s on 16 vCPUs (Intel Xeon).", "anneals by molecular dynamics, and relaxations with a learned potential, and not DFT (168 atoms): 125 s on one shared H100.", "relaxations with a learned potential, and not DFT (168 atoms): 2 s on one shared H100.", "rev-vdW-DF2 relaxation of a slab in our DFT code, 4 runs (168 atoms): 484 to 1,137 s each on 16 vCPUs (AMD EPYC).", "rev-vdW-DF2 single point on a slab in our DFT code, with a search for lower electronic states, 4 runs (168 to 173 atoms): 88 to 740 s each on 16 vCPUs (AMD EPYC, Intel Xeon).", "a search for a fragment's poses with the learned potential PET-MAD (125 atoms): 1,403 s on 16 vCPUs (Intel Xeon).", "a search for a step's saddles with the learned potential PET-MAD, 2 runs (125 to 173 atoms): 1,599 to 3,694 s each on 16 vCPUs (AMD EPYC, Intel Xeon).", "a search for a fragment's poses among spectators with the learned potential PET-MAD (173 atoms): 1,139 s on 16 vCPUs (Intel Xeon).", "rev-vdW-DF2 search for a saddle and its ends in our DFT code, with the learned potential PET-MAD choosing the steps (173 atoms): 5,238 s on 16 vCPUs (Intel Xeon).", "r²SCAN+rVV10 single point on a slab in our DFT code, with a search for lower electronic states, 2 runs (168 to 173 atoms): 348 to 448 s each on 16 vCPUs (AMD EPYC).", "optB88-vdW single point on a slab in our DFT code, with a search for lower electronic states, 2 runs (168 to 173 atoms): 120 to 255 s each on 16 vCPUs (AMD EPYC, Intel Xeon).", "RPBE single point on a slab in our DFT code, with a search for lower electronic states, 2 runs (168 to 173 atoms): 138 to 167 s each on 16 vCPUs (Intel Xeon).", "rev-vdW-DF2 force constants of an adsorbate by finite differences in our DFT code (173 atoms): 2,065 s on 16 vCPUs (Intel Xeon)."]}